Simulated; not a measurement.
{"material": "Fm-3m Cu(100) on Fddd TiSi₂(010)", "family": "joints between two conductors", "design": {"substrate": "TiSi2", "film": "Cu", "fit": 1}, "method": "One abrupt interface between two stoichiometric slabs in vacuum, at 0 K, with the film strained to the substrate. Indices are on the axes of each space group's standard setting. Each crystal was relaxed beforehand in r²SCAN+rVV10 in VASP. The learned potential PET-MAD ranked its faces and endings, and with D3 chose the arrangement, and but for magnetic metals and some other magnets set the film's thinning and inner displacements and each slab's far face, which DFT holds as they are. r²SCAN+rVV10 in our DFT code (PAW, 480 eV, dipole correction) relaxed up to 6 Å on each side of the interface, and the same atoms of each slab alone, for up to three pairs of endings. The values are those of the pair with the highest work of separation less the cost of its two cuts, which is the potential's less what the bare slabs gain in DFT.", "check_against_measurements": {"summary": "The works were compared with published values for 30 pairs. The 6 pairs of solid elements, whose values rest on estimated surface energies, were 0.27 J/m² off (root mean square), but the 24 of a metal on a carbide, nitride or boride, mostly measured as liquid drops and then raised by 28% (the median by which the solid metals' calculated surface energies exceed their liquids' measured surface tensions), were 1.3 J/m² too high on average, and their differences hardly beat predicting none (1.15 against 1.26 J/m²). The work functions of 41 faces, nearly all of elements, were 0.31 eV off, and 0.11 eV too low on average. Works between other compounds, and the distance, are unchecked. About a fifth of the library was added after this comparison: most of its magnets, ordered alloys and semimetals, every crystal of over 24 atoms, and those with Pr, Nd or a noble gas.", "properties": {"work of separation": {"bar": "missed, with an error in a change of 1.18 J/m², against a bar of 0.45 and 1.44 for predicting no change", "least_change_taken_as_resolved": "1.45 J/m²"}, "contact potential": {"bar": "missed, with an error in a change of 0.41 eV, against a bar of 0.30 and 0.82 for predicting no change", "least_change_taken_as_resolved": "0.45 eV"}}}, "warnings": ["Nothing tests how far the two crystals would react in time, or whether this interface could be grown. Other faces, endings or oxygen contents can give very different values."], "substrate": {"formula": "TiSi2", "space_group": "Fddd", "lattice_lengths_A": [4.777, 8.226, 8.508], "face": "(010)", "cells_in_the_ending": 1, "outer_planes_before_relaxing": "Si, Ti at 0.7 Å, Si at 1.4 Å, Si at 2.1 Å", "on_the_relaxed_bare_face": "each element's outermost atom lies at a depth of 0.0 Å for Si and 0.6 Å for Ti", "bare_work_function_eV": 4.35}, "film": {"formula": "Cu", "space_group": "Fm-3m", "lattice_lengths_A": [3.569, 3.569, 3.569], "face": "(100)", "cells_in_the_ending": 1, "outer_planes_before_relaxing": "Cu, Cu at 1.8 Å", "note": "The lattice lengths are the unstrained crystal's, and the bare levels the strained film's.", "bare_work_function_eV": 4.65}, "fit": "10 cells of Cu(100) on 3 of TiSi₂(010), with [01-1] along [101], in 61.0 Å² and 124 atoms; the film is strained by −0.5% and −3.8% in the plane and +2.7% along its normal", "values": {"work_of_separation_J_per_m2": 3.24, "shortest_distance_across_A": 2.3, "contact_potential_eV": 0.3}, "standard_errors": {}, "definitions": {"work_of_separation_J_per_m2": "The energy to part the interface into two relaxed slabs, with the film still strained.", "shortest_distance_across_A": "The shortest distance between an atom of the substrate and one of the film.", "contact_potential_eV": "The film's work function less the substrate's, on the bare faces that join."}, "search": ["the learned potential PET-MAD, with D3's dispersion, relaxed 32 placings, and has a work of separation of 3.60 J/m² for this one", "TiSi₂ ends, before relaxing and in one cell of its face, in Si, Ti at 0.7 Å, Si at 1.4 Å, Si at 2.1 Å"], "other_endings": [], "bonding": "shortest distance across 2.30 Å (Cu–Si, the film's atom first); contacts within 1.17 times their covalent radii and 0.7 Å of both atoms' shortest: Cu–Si 23.0 per nm² at 2.30–2.79 Å, Cu–Ti 16.4 per nm² at 2.66–3.01 Å", "structure": {"cell_A": [[-2.389, 4.254, 0.0], [-11.943, -4.254, 0.0], [0.0, 0.0, 38.4]], "symbols": "Si Ti Si Si Ti Si Si Ti Si Si Ti Si Si Ti Si Si Ti Si Si Ti Si Si Ti Si Si Ti Si Si Ti Si Si Ti Si Si Ti Si Si Ti Si Si Ti Si Si Ti Si Si Ti Si Si Ti Si Si Ti Si Cu Cu Cu Cu Cu Cu Cu Cu Cu Cu Cu Cu Cu Cu Cu Cu Cu Cu Cu Cu Cu Cu Cu Cu Cu Cu Cu Cu Cu Cu Cu Cu Cu Cu Cu Cu Cu Cu Cu Cu Cu Cu Cu Cu Cu Cu Cu Cu Cu Cu Cu Cu Cu Cu Cu Cu Cu Cu Cu Cu Cu Cu Cu Cu Cu Cu Cu Cu Cu Cu", "substrate_atoms": 54, "positions_from_the_learned_potential_A": [[-5.98, 2.12, 7.39], [-9.55, -0.0, 7.93], [-5.97, -2.12, 8.67], [-7.16, 0.0, 9.07], [-5.97, 2.13, 10.0], [-9.56, 0.0, 10.68], [-8.36, 2.13, 11.24], [-7.17, 0.0, 11.97], [-5.97, 2.13, 12.7], [-9.55, 0.0, 13.32], [-5.98, -2.12, 14.06], [-7.16, 0.01, 14.8], [-5.97, 2.13, 15.32], [-9.56, 0.01, 16.03], [-3.57, 2.12, 16.86], [-7.21, -0.0, 17.59], [-5.96, 2.15, 18.01], [-9.82, -0.2, 18.59], [-1.2, 2.12, 7.39], [-4.77, -0.0, 7.93], [-3.58, 2.13, 8.67], [-2.39, 0.0, 9.07], [-1.2, 2.13, 10.0], [-4.78, 0.0, 10.68], [-3.59, 2.13, 11.24], [-2.39, 0.0, 11.97], [-13.14, -2.13, 12.7], [-4.78, 0.0, 13.32], [-3.58, 2.12, 14.04], [-2.39, -0.01, 14.78], [-1.2, 2.12, 15.3], [-4.77, 0.0, 16.05], [-10.74, -2.12, 16.8], [-2.32, -0.0, 17.46], [-13.14, -2.05, 18.02], [-4.68, 0.08, 18.58], [-8.37, -2.14, 7.39], [-14.33, -0.0, 7.93], [-10.75, -2.12, 8.67], [-11.94, 0.0, 9.07], [-8.36, -2.13, 10.0], [-11.94, -4.25, 10.68], [-10.75, -2.13, 11.24], [-11.94, 0.0, 11.97], [-8.36, -2.13, 12.7], [-11.94, -4.25, 13.32], [-10.75, -2.12, 14.02], [-11.95, 0.0, 14.67], [-8.37, -2.11, 15.29], [-14.33, 0.0, 16.05], [-5.99, -2.11, 16.91], [-11.91, -0.03, 17.11], [-8.42, -2.19, 18.01], [-11.41, -3.84, 18.61], [-1.98, 3.11, 31.01], [-3.65, 3.53, 29.24], [-1.98, 3.11, 27.42], [-3.65, 3.53, 25.61], [-1.99, 3.12, 23.8], [-3.72, 3.54, 22.03], [-2.06, 3.11, 20.32], [-0.79, 0.98, 31.01], [-2.46, 1.41, 29.24], [-0.79, 0.98, 27.42], [-2.46, 1.41, 25.61], [-0.79, 0.99, 23.8], [-2.52, 1.41, 22.02], [-0.83, 1.04, 20.34], [-2.94, -0.3, 31.01], [-4.61, 0.13, 29.24], [-2.94, -0.29, 27.42], [-4.61, 0.13, 25.61], [-2.96, -0.29, 23.81], [-4.6, 0.13, 21.97], [-2.81, -0.27, 19.99], [-4.13, 1.83, 31.01], [-5.8, 2.26, 29.24], [-4.13, 1.83, 27.42], [-5.8, 2.26, 25.61], [-4.15, 1.84, 23.81], [-5.79, 2.26, 21.93], [-4.11, 1.83, 20.1], [-5.09, -1.57, 31.01], [-6.76, -1.15, 29.24], [-5.09, -1.57, 27.42], [-6.76, -1.15, 25.61], [-5.07, -1.58, 23.8], [-6.73, -1.15, 22.04], [-5.11, -1.57, 20.19], [-6.28, 0.55, 31.01], [-7.95, 0.98, 29.24], [-6.28, 0.56, 27.42], [-7.95, 0.98, 25.61], [-6.26, 0.55, 23.81], [-7.92, 0.97, 22.03], [-6.37, 0.56, 20.13], [-9.63, 1.41, 31.01], [-8.91, -2.42, 29.24], [-9.62, 1.41, 27.42], [-8.91, -2.42, 25.61], [-9.63, 1.39, 23.8], [-8.92, -2.46, 21.96], [-9.56, 1.39, 20.27], [-8.43, -0.72, 31.01], [-10.1, -0.3, 29.24], [-8.43, -0.72, 27.42], [-10.1, -0.3, 25.61], [-8.43, -0.73, 23.8], [-10.11, -0.33, 21.98], [-8.34, -0.77, 20.25], [-11.78, 0.13, 31.01], [-11.06, -3.7, 29.24], [-11.77, 0.13, 27.42], [-11.06, -3.7, 25.61], [-11.77, 0.13, 23.81], [-11.03, -3.67, 22.01], [-11.81, 0.09, 19.95], [-10.58, -2.0, 31.01], [-12.25, -1.57, 29.24], [-10.58, -2.0, 27.42], [-12.25, -1.57, 25.61], [-10.57, -2.0, 23.81], [-12.22, -1.53, 22.0], [-10.58, -2.01, 20.02]], "relaxed_positions_A": [[-5.98, 2.12, 7.39], [-9.55, -0.0, 7.93], [-5.97, -2.12, 8.67], [-7.16, 0.0, 9.07], [-5.97, 2.13, 10.0], [-9.56, 0.0, 10.68], [-8.36, 2.13, 11.24], [-7.17, 0.0, 11.97], [-5.97, 2.13, 12.7], [-9.55, 0.0, 13.32], [-5.97, -2.12, 14.07], [-7.16, 0.01, 14.8], [-5.97, 2.13, 15.36], [-9.54, 0.01, 16.09], [-3.57, 2.13, 16.88], [-7.18, 0.0, 17.56], [-5.96, 2.16, 18.05], [-9.83, -0.19, 18.65], [-1.2, 2.12, 7.39], [-4.77, -0.0, 7.93], [-3.58, 2.13, 8.67], [-2.39, 0.0, 9.07], [-1.2, 2.13, 10.0], [-4.78, 0.0, 10.68], [-3.59, 2.13, 11.24], [-2.39, 0.0, 11.97], [-13.14, -2.13, 12.7], [-4.78, 0.0, 13.32], [-3.58, 2.13, 14.07], [-2.39, -0.01, 14.79], [-1.19, 2.13, 15.34], [-4.77, 0.0, 16.09], [-10.75, -2.12, 16.84], [-2.33, 0.02, 17.49], [-13.12, -2.05, 18.07], [-4.68, 0.09, 18.64], [-8.37, -2.14, 7.39], [-14.33, -0.0, 7.93], [-10.75, -2.12, 8.67], [-11.94, 0.0, 9.07], [-8.36, -2.13, 10.0], [-11.94, -4.25, 10.68], [-10.75, -2.13, 11.24], [-11.94, 0.0, 11.97], [-8.36, -2.13, 12.7], [-11.94, -4.25, 13.32], [-10.75, -2.12, 14.04], [-11.94, 0.01, 14.7], [-8.35, -2.11, 15.34], [-14.33, -0.0, 16.1], [-5.98, -2.11, 16.89], [-11.91, -0.0, 17.2], [-8.4, -2.17, 18.05], [-11.48, -3.89, 18.66], [-2.0, 3.1, 31.17], [-3.67, 3.52, 29.4], [-2.0, 3.1, 27.57], [-3.67, 3.52, 25.77], [-2.0, 3.11, 23.92], [-3.73, 3.52, 22.13], [-2.07, 3.09, 20.41], [-0.81, 0.97, 31.17], [-2.48, 1.39, 29.4], [-0.8, 0.97, 27.57], [-2.48, 1.4, 25.77], [-0.81, 0.98, 23.92], [-2.53, 1.39, 22.13], [-0.84, 1.03, 20.43], [-2.96, -0.31, 31.17], [-4.63, 0.12, 29.4], [-2.95, -0.3, 27.57], [-4.63, 0.12, 25.77], [-2.98, -0.31, 23.94], [-4.63, 0.12, 22.07], [-2.83, -0.28, 20.08], [-4.15, 1.82, 31.17], [-5.82, 2.25, 29.4], [-4.15, 1.82, 27.57], [-5.82, 2.25, 25.77], [-4.17, 1.83, 23.94], [-5.81, 2.25, 22.04], [-4.15, 1.81, 20.19], [-5.11, -1.58, 31.17], [-6.78, -1.16, 29.4], [-5.1, -1.58, 27.57], [-6.78, -1.16, 25.77], [-5.09, -1.59, 23.94], [-6.75, -1.17, 22.13], [-5.11, -1.59, 20.26], [-6.3, 0.54, 31.17], [-7.97, 0.97, 29.4], [-6.3, 0.55, 27.57], [-7.97, 0.97, 25.77], [-6.28, 0.54, 23.94], [-7.94, 0.96, 22.13], [-6.4, 0.52, 20.19], [-9.65, 1.39, 31.17], [-8.93, -2.43, 29.4], [-9.64, 1.4, 27.57], [-8.93, -2.43, 25.77], [-9.64, 1.39, 23.93], [-8.95, -2.47, 22.07], [-9.59, 1.38, 20.36], [-8.45, -0.73, 31.17], [-10.12, -0.31, 29.4], [-8.45, -0.73, 27.57], [-10.12, -0.31, 25.77], [-8.45, -0.74, 23.93], [-10.13, -0.33, 22.09], [-8.39, -0.78, 20.35], [-11.8, 0.12, 31.17], [-11.08, -3.71, 29.4], [-11.79, 0.12, 27.57], [-11.08, -3.71, 25.77], [-11.78, 0.12, 23.95], [-11.05, -3.68, 22.12], [-11.83, 0.09, 20.05], [-10.6, -2.01, 31.17], [-12.27, -1.58, 29.4], [-10.6, -2.01, 27.57], [-12.27, -1.58, 25.77], [-10.59, -2.01, 23.95], [-12.23, -1.54, 22.1], [-10.6, -2.02, 20.09]], "largest_force_eV_per_A": 0.021}, "run_times": ["structure search with the learned potential PET-MAD and D3 (124 atoms): 260 s on 16 vCPUs (AMD EPYC).", "r²SCAN+rVV10 relaxation of a slab in our DFT code, 3 runs (54 to 124 atoms): 61 to 398 s each on 16 vCPUs (Intel Xeon).", "r²SCAN+rVV10 single point of a slab in our DFT code, 3 runs (54 to 124 atoms): 48 to 517 s each on 16 vCPUs (Intel Xeon)."]}